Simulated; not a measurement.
{"formula": "NaAgZrS3", "space_group": "P2_1/m", "property": "refractive index and optical absorption", "method": {"name": "r²SCAN by independent particles, moved to HSE06's gap, without excitons, local fields, phonons or spin–orbit coupling", "program": "dft", "known_error": "In our tests on 54 crystals with direct gaps over 1.2 eV, it missed the refractive index measured below the gap by 3% on average, while Abbe numbers were about a quarter too high, and absorption near the edge was often only half the measured."}, "notes": ["The onsets share the error of HSE06's gap. In our tests on nine compounds of Cu with an early transition metal, HSE06 was usually too wide, by 0.3 eV on average, and in two such oxides of Ag it was within 0.25.", "Coordinates of k are in the reciprocal axes of the conventional cell.", "The remaining notes are on the crystal's structure and ground state.", "r²SCAN puts Cu's and Ag's filled d levels too high, so such a compound's gap is typically 0.6 to 1.1 eV too narrow, and can close."], "values": {"refractive_index_at_long_wavelengths": 2.5, "electronic_permittivity": 6.25, "refractive_index_at_589_nm": 2.75, "refractive_index_at_589_nm_by_polarisation": {"at 38° from c": 2.51, "along b": 2.86, "at 52° from a": 2.87}, "birefringence_at_long_wavelengths": 0.26, "birefringence_at_589_nm": 0.359, "abbe_number": null, "onset_of_direct_absorption_at_1_per_μm_eV": 2.42, "onset_above_band_gap_eV": 0.27, "onset_of_direct_absorption_at_10_per_μm_eV": 2.87, "direct_absorption_at_589_nm_per_μm": 0, "efficiency_of_an_ideal_solar_cell_0.5_μm_thick_by_direct_absorption_percent": 13.8}, "structure": {"cell": {"a": 7.223, "b": 3.797, "c": 9.921, "beta": 104.24}, "sites": [["Na", "2e", 0.1352, 0.25, 0.1547], ["Ag", "2e", 0.8513, 0.25, 0.4434], ["Zr", "2e", 0.3595, 0.25, 0.8203], ["S", "2e", 0.0158, 0.25, 0.7013], ["S", "2e", 0.5146, 0.25, 0.3047], ["S", "2e", 0.7069, 0.25, 0.0088]], "relaxed_in": "r²SCAN", "starting_structure": "a calculated one from the Alexandria database"}, "ground_state": {"method": "r²SCAN", "program": "dft", "energy_above_hull_meV_per_atom": 21, "magnetic_order": "none"}, "notes_on_the_results": {"notes": ["Every transition is moved up by 0.61 eV, which makes the least direct gap 2.17 eV, as in HSE06. The band gap in HSE06 is 2.15 eV, and without phonons nothing is absorbed between the two.", "The transition across r²SCAN's least direct gap, at the zone-boundary point k = (0.5, 0, −0.5), is forbidden or nearly so: its Kane energy 2|p|²/m is under 0.01 eV. The first transition at that point whose mean Kane energy is 1 eV or more lies 0.98 eV higher.", "Some polarisation reaches 1 per μm at 2.27 eV, and at 2.45 eV all of them do, a spread of 0.17 eV. The first polarisation lies along b and the last nearly perpendicular to the ab plane, 90° apart. In between, the strongest absorption falls back to 0.66 per μm, at 2.37 eV.", "Up to 9 eV, the mean ε₂, smoothed by 0.1 eV, has peaks of 7.2 at 3.8 eV, 6.6 at 5.3 eV and 7.4 at 6.5 eV.", "The mean index rises by 0.2810 from 656 to 486 nm, for an Abbe number of 6.2, which doesn't count, since the crystal absorbs at or near those wavelengths.", "Sunlight (AM1.5G) offers 11.5 mA/cm² above the band gap of 2.15 eV, of which a film 500 nm thick on a mirror, with no reflection at its front, absorbs 8.1. With only the radiative loss of a perfect absorber with that gap, a film's efficiency would be 13.8%."]}, "run_times": {"this_property": ["HSE06 single point with band energies (12 atoms, 36 k-points, bands at 3 k-points): 12 s on 16 vCPUs (AMD EPYC).", "r²SCAN single point with independent-particle optics (12 atoms, 60 k-points, 30-point k-mesh for the optics, 118 bands, k·p interpolation between the k-points): 25 s on 4 vCPUs (AMD EPYC).", "r²SCAN single point with independent-particle optics (12 atoms, 60 k-points, 1 k-point for the optics, 31 empty bands): 27 s on 4 vCPUs (Intel Xeon).", "Together these used 6.7 vCPU-minutes."]}}